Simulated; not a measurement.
{"formula": "BaIn2As2", "space_group": "P2_1/m", "property": "refractive index and optical absorption", "method": {"name": "r²SCAN+rVV10 by independent particles, moved to HSE06's gap, without excitons, local fields, phonons or spin–orbit coupling", "program": "dft", "known_error": "In our tests on 54 crystals with direct gaps over 1.2 eV, it missed the refractive index measured below the gap by 3% on average, while Abbe numbers were about a quarter too high, and absorption near the edge was often only half the measured."}, "notes": ["Coordinates of k are in the reciprocal axes of the conventional cell."], "caution": "Some of these results are doubtful; see the notes after them.", "structure": {"cell": {"a": 10.168, "b": 4.316, "c": 13.358, "beta": 95.18}, "sites": [["Ba", "2e", 0.0525, 0.25, 0.3419], ["Ba", "2e", 0.6525, 0.25, 0.9075], ["In", "2e", 0.0484, 0.25, 0.9027], ["In", "2e", 0.2628, 0.25, 0.7818], ["In", "2e", 0.4596, 0.25, 0.3364], ["In", "2e", 0.6868, 0.25, 0.467], ["As", "2e", 0.1156, 0.25, 0.104], ["As", "2e", 0.1707, 0.25, 0.5857], ["As", "2e", 0.5854, 0.25, 0.1609], ["As", "2e", 0.7018, 0.25, 0.6679]], "relaxed_in": "r²SCAN+rVV10", "starting_structure": "a guess, made by putting other elements into another crystal's structure, and relaxing or resizing it with learned potentials"}, "values": {"refractive_index_at_long_wavelengths": 3.5, "electronic_permittivity": 12.3, "refractive_index_at_589_nm": 4.2, "refractive_index_at_589_nm_by_polarisation": {"along a": 3.94, "along b": 4.33, "perpendicular to the ab plane": 4.34}, "birefringence_at_long_wavelengths": 0.146, "birefringence_at_589_nm": 0.402, "abbe_number": null, "onset_of_direct_absorption_at_1_per_μm_eV": 1.1, "onset_above_band_gap_eV": 0.5, "onset_of_direct_absorption_at_10_per_μm_eV": 1.93, "direct_absorption_at_589_nm_per_μm": 15, "efficiency_of_an_ideal_solar_cell_0.5_μm_thick_by_direct_absorption_percent": 14.6}, "ground_state": {"method": "r²SCAN+rVV10", "program": "dft", "energy_above_hull_meV_per_atom": 0, "magnetic_order": "none"}, "notes_on_the_results": {"notes": ["Every transition is moved up by 0.20 eV, which makes the least direct gap 0.60 eV, as in HSE06. That is also its band gap.", "The transition across r²SCAN+rVV10's least direct gap, at the zone-boundary point k = (0.5, 0, −0.5), is forbidden or nearly so: its Kane energy 2|p|²/m is under 0.01 eV. The first transition at that point whose mean Kane energy is 1 eV or more lies 0.52 eV higher.", "Direct absorption that is under 1 per μm, but can still matter in a thick piece, begins at the least direct gap of 0.60 eV.", "Some polarisation reaches 1 per μm at 0.78 eV, and at 1.48 eV all of them do, a spread of 0.70 eV. The first polarisation lies at 14° from a and the last along b, 90° apart. In between, the strongest absorption falls back to 1.5 per μm, at 0.98 eV.", "Up to 8 eV, the mean ε₂, smoothed by 0.1 eV, has a peak of 20 at 3.7 eV.", "Light of 589 nm lies above the direct gap, so the index there is the real part of a complex one, which we haven't tested and which can change fast with the wavelength. The mean index rises by 0.4598 from 656 to 486 nm, for an Abbe number of 7.0, which doesn't count, since the crystal absorbs at or near those wavelengths.", "Sunlight (AM1.5G) offers 62.2 mA/cm² above the band gap of 0.60 eV, of which a film 500 nm thick on a mirror, with no reflection at its front, absorbs 48.8. With only the radiative loss of a perfect absorber with that gap, a film's efficiency would be 14.6%.", "The onsets share the error of HSE06's gap. In our tests on 27 semiconductors to which it gave under 1 eV, HSE06 missed the measured gap by 0.2 eV on average.", "The remaining notes are on the crystal's structure and ground state.", "In r²SCAN+rVV10, a gap as narrow as this crystal's is often half the real one, or less."]}, "run_times": {"this_property": ["HSE06 single point with band energies (20 atoms, 30 k-points, bands at 5 k-points): 59 s on 32 vCPUs (Intel Xeon).", "r²SCAN+rVV10 single point with independent-particle optics (20 atoms, 60 k-points, 30-point k-mesh for the optics, 255 bands, k·p interpolation between the k-points): 2.4 min on 16 vCPUs (Intel Xeon).", "r²SCAN+rVV10 single point with independent-particle optics (20 atoms, 60 k-points, 1 k-point for the optics, 46 empty bands): 46 s on 16 vCPUs (Intel Xeon).", "Together these used 82 vCPU-minutes."]}}